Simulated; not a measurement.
{"formula": "La3Ni2In3", "space_group": "C2/m", "property": "surface energy and work function", "of": {"face": "(1 0 0)", "terminations": ["In, with La at 0.38 Å beneath it as cut", "LaIn, with In at 2.40 Å beneath it as cut"]}, "method": {"name": "r²SCAN on a slab", "program": "dft", "known_error": "In our r²SCAN tests, work functions were 0.2 eV too low on average and up to 0.7 (37 faces of 16 crystals), and five elements' mean surface energies within 21% of measurement; compounds' are untested."}, "notes": ["The slab has no spin, so any moment that Ni would take up at the face is left out.", "The surface stress is rough: in our test on one face of a metal, it went from 0.8 to 1.9 N/m with the mesh and the thickness.", "The cut breaks 16.9 La–In (3.32 to 3.60 Å), 8.4 In–In (3.47 to 3.59 Å), 8.4 La–La (3.75 to 3.83 Å) and 4.2 La–Ni (3.71 Å) bonds per nm², for the two new faces together.", "The slab's two sides differ, so its energy and stress are their means, and any pair of numbers is in the order of the terminations.", "The slab is bare and stoichiometric. A learned potential (PET-OMat) chose its cut and starting positions, from which r²SCAN relaxed it, with its middle held. A reconstruction may have been missed, and no other thickness was tried."], "structure": {"cell": {"a": 17.161, "b": 4.58, "c": 5.173, "beta": 100.49}, "sites": [["La", "2a", 0, 0, 0], ["La", "4i", 0.1645, 0, 0.5878], ["Ni", "4i", 0.2195, 0, 0.0979], ["In", "2d", 0, 0.5, 0.5], ["In", "4i", 0.3579, 0, 0.9293]], "relaxed_in": "r²SCAN", "starting_structure": "a calculated one from the Open Quantum Materials Database", "slab": {"atoms": 16, "thickness_A": 16.9, "surface_cell": {"a": 4.58, "b": 5.17, "gamma": 90.0}}}, "values": {"mean_surface_energy_J_per_m2": 0.68, "work_function_eV": [3.38, 2.84], "mean_tensile_surface_stress_averaged_over_directions_N_per_m": 1.3, "outer_atoms_move_out_from_slab_middle_A": [{"In": -0.1}, {"La": 0.03, "In": -0.29}]}, "ground_state": {"method": "r²SCAN", "program": "dft", "energy_above_hull_meV_per_atom": 23, "magnetic_order": "none"}, "run_times": {"this_property": ["The learned potential PET-OMat, first guess at the structure, which DFT may not use (8 atoms): 8 s on 4 vCPUs (AMD EPYC).", "The learned potential PET-OMat, screening and relaxations of candidate slabs, 3 runs (at most 112 atoms): from 30 s (1 face) to 3.1 min (15 faces) on 16 vCPUs, summing to 4.5 min.", "r²SCAN relaxation in a fixed cell, 5 runs (cell with vacuum): from 37 s (16 atoms, 56 k-points, 6 steps) to 4.9 min (48 atoms, 20 k-points, 7 steps) on 16 vCPUs, summing to 15 min.", "r²SCAN single point, 10 runs: from 48 s (8 atoms, 1,008 k-points) to 3.4 min (48 atoms, 36 k-points, cell with vacuum) on 16 vCPUs, summing to 15 min.", "Together these used 9.1 vCPU-hours.", "These runs were for 5 cuts of its faces together."]}}